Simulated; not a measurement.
{"formula": "Tl2TeI8", "space_group": "C2/m", "property": "orbital make-up of the electronic states", "method": {"name": "r²SCAN+rVV10, with Löwdin's projections of the states", "program": "our DFT code", "known_error": "In our tests on 61 crystals, our DFT code and VASP agreed within 0.05 eV on a centre and 1 point on a share nine times in ten, but another choice of orbitals often changes a share by 10 to 60% of itself, and typically moves a centre by 0.1 eV, or by 0.3 for an early metal's d and 0.7 for a metal's p."}, "notes": ["Our DFT code projects the states on free atoms' orbitals, made orthogonal by Löwdin's method, and our own script averages over energy, so counts and shares are approximate.", "A shell's centre is the mean energy of the middle 80% of its filled states, over all its element's atoms, and its marks are the means around their 10% and 90% points. Its count includes its share of the bonds, so a formally empty shell has one too.", "Energies are from the valence-band top, and states are counted down to −17 eV. A shell may have gaps between its marks, so its centre is a mean and needn't be a level. Weight in a distant band can pull a mark far out, and the centre too.", "The shares of the highest filled and the lowest empty state are means over any states that are degenerate with them. Those within 0.3 eV can differ, since a flatter band nearby can outweigh that state.", "The rest of the states lies in shells that aren't named, such as most elements' outer s, or in no orbital, as between the atoms.", "These states are calculated without spin–orbit coupling, which would split I 5p, Te 5p and Tl 6p.", "The remaining notes are on the crystal's structure and ground state.", "Without spin–orbit coupling, the gap in r²SCAN+rVV10 of a halide of Tl or Pb is typically about 10% too narrow.", "With spin–orbit coupling a gap in r²SCAN+rVV10 is usually too narrow, so it needn't be nearer the real one than the gap without."], "values": {"filled_shells": {"Tl 6s": {"electrons_per_atom": 1.8, "centre_eV": -4.43, "lower_mark_eV": -5.9, "upper_mark_eV": -0.6}, "Tl 6p": {"electrons_per_atom": 1.2, "centre_eV": null, "lower_mark_eV": null, "upper_mark_eV": -1.0}, "Te 5s": {"electrons_per_atom": 2.0, "centre_eV": -11.61, "lower_mark_eV": -13.7, "upper_mark_eV": -4.1}, "Te 5p": {"electrons_per_atom": 3.2, "centre_eV": null, "lower_mark_eV": null, "upper_mark_eV": -3.5}, "I 5p": {"electrons_per_atom": 5.1, "centre_eV": -1.64, "lower_mark_eV": -4.1, "upper_mark_eV": -0.5}}, "shares_within_0.3_eV_of_the_valence_band_top_percent": {"I 5p": 79, "Tl 6s": 17, "Tl 6p": 1, "the rest": 2}, "shares_within_0.3_eV_of_the_conduction_band_bottom_percent": {"I 5p": 71, "Tl 6s": 14, "Tl 6p": 8, "Te 5p": 2, "the rest": 5}, "shares_of_the_highest_filled_state_percent": {"I 5p": 78, "Tl 6s": 19, "Tl 6p": 1, "the rest": 1}, "shares_of_the_lowest_empty_state_percent": {"I 5p": 70, "Tl 6s": 12, "Tl 6p": 10, "Te 5p": 2, "the rest": 6}}, "structure": {"cell": {"a": 12.602, "b": 10.356, "c": 7.309, "beta": 95.25}, "sites": [["Tl", "4i", 0.3233, 0, 1.0062], ["Te", "2a", 0, 0, 0], ["I", "4i", 0.1666, 0, 0.3162], ["I", "4i", 0.4379, 0, 0.6534], ["I", "8j", 0.1219, 0.1937, 0.8082]], "relaxed_in": "r²SCAN+rVV10", "starting_structure": "a calculated one from the Alexandria database"}, "ground_state": {"method": "r²SCAN+rVV10", "program": "our DFT code", "energy_above_hull_meV_per_atom": 84, "magnetic_order": "none"}, "notes_on_the_results": {"notes": ["Part of Tl 6p lies far down, among the s bands, which pull its lower mark down to −12.5 eV, and can pull its centre too, which comes out at −4.25 eV, so neither is given as a value.", "Part of Te 5p lies far down, among the s bands, which pull its lower mark down to −9.4 eV, and can pull its centre too, which comes out at −4.54 eV, so neither is given as a value."]}, "run_times": {"this_property": ["Our DFT code, r²SCAN+rVV10 single point with density of states (11 atoms, 4×4×4 k-mesh, 392-point k-mesh for the density of states): 71 s on 16 vCPUs (Intel Xeon)."]}}